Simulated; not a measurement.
{"formula": "Ag2BeSnSe4", "space_group": "I-42m", "property": "refractive index and optical absorption", "method": {"name": "r²SCAN+rVV10 by independent particles, moved to HSE06's gap, without excitons, local fields, phonons or spin–orbit coupling", "program": "dft", "known_error": "In our tests on 54 crystals with direct gaps over 1.2 eV, it missed the refractive index measured below the gap by 3% on average, while Abbe numbers were about a quarter too high, and absorption near the edge was often only half the measured."}, "notes": ["The onsets share the error of HSE06's gap. In our tests on 80 compounds of Cu or Ag, HSE06 missed the measured gap by 0.35 eV on average, and was usually too narrow.", "The remaining notes are on the crystal's structure and ground state.", "The ground state's two gaps alone don't show whether spin–orbit coupling has inverted the bands.", "r²SCAN+rVV10 puts Cu's and Ag's filled d levels too high, so such a compound's gap is typically 0.6 to 1.1 eV too narrow, and can close."], "caution": "Some of these results are doubtful; see the notes after them.", "structure": {"cell": {"a": 5.52, "c": 12.643}, "sites": [["Ag", "4d", 0, 0.5, 0.25], ["Be", "2a", 0, 0, 0], ["Sn", "2b", 0, 0, 0.5], ["Se", "8i", 0.2254, 0.2254, 0.1116]], "relaxed_in": "r²SCAN+rVV10", "starting_structure": "a calculated one, made by putting other elements into a structure from the Materials Project or the Crystallography Open Database and relaxing it with the learned potential PET-OMat"}, "values": {"refractive_index_at_long_wavelengths": 2.9, "electronic_permittivity": 8.42, "refractive_index_at_589_nm": 2.65, "refractive_index_at_589_nm_by_polarisation": {"across c": 2.39, "along c": 3.12}, "birefringence_at_long_wavelengths": 0.099, "birefringence_at_589_nm": 0.736, "abbe_number": null, "onset_of_direct_absorption_at_1_per_μm_eV": 0.73, "onset_above_band_gap_eV": 0.0, "onset_of_direct_absorption_at_10_per_μm_eV": 1.78, "direct_absorption_at_589_nm_per_μm": 8.1, "efficiency_of_an_ideal_solar_cell_0.5_μm_thick_by_direct_absorption_percent": 24.0}, "ground_state": {"method": "r²SCAN+rVV10", "program": "dft", "energy_above_hull_meV_per_atom": 54, "magnetic_order": "none"}, "notes_on_the_results": {"notes": ["Every transition is moved up by 0.56 eV, which makes the least direct gap 0.73 eV, as in HSE06. That is also its band gap.", "The transition across r²SCAN+rVV10's least direct gap, at Γ, is allowed: its Kane energy 2|p|²/m is 2.67 eV, as a mean over polarisations (4.0 across c and 0.00 along c). That is summed over the 2 transitions within about 0.03 eV of the lowest.", "Some polarisation reaches 1 per μm at 0.73 eV, and at 1.16 eV all of them do, a spread of 0.43 eV. By axis, it is first reached at 0.73 eV across c and 1.16 eV along c.", "Up to 8 eV, the mean ε₂, smoothed, has 5 peaks, of which the lowest in energy and the most prominent are 3.0 at 1.8 eV, 7.2 at 4.4 eV, 9.1 at 5.7 eV and 9.3 at 6.6 eV.", "Light of 589 nm lies above the direct gap, so the index there is the real part of a complex one, which we haven't tested and which can change fast with the wavelength. The mean index rises by 0.2327 from 656 to 486 nm, for an Abbe number of 7.1, which doesn't count, since the crystal absorbs at or near those wavelengths.", "Sunlight (AM1.5G) offers 59.2 mA/cm² above the band gap of 0.73 eV, of which a film 500 nm thick on a mirror, with no reflection at its front, absorbs 58.1. With only the radiative loss of a perfect absorber with that gap, a film's efficiency would be 24.0%. That is as uncertain as the absorption near the edge.", "The shift exceeds the gap that it corrects, so the strength of the absorption near the edge is uncertain.", "Spin–orbit coupling, which is left out, narrows the least direct gap by 0.10 eV, and may move the onsets by as much."]}, "run_times": {"this_property": ["HSE06 single point with band energies, 2 runs (8 atoms, 75 k-points): 22 s (bands at 3 k-points) and 30 s (bands at 2 k-points) on 16 vCPUs (AMD EPYC).", "HSE06 single point (8 atoms, 75 k-points): 82 s on 16 vCPUs (Intel Xeon).", "r²SCAN+rVV10 single point with independent-particle optics, 2 runs (8 atoms, 200 k-points): 28 s (1 k-point for the optics, 11 empty bands) and 4.7 min (36 empty bands) on 4 vCPUs (AMD EPYC).", "Together these used 56 vCPU-minutes."]}}